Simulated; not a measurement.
{"formula": "Rb6HgSe4", "space_group": "P6_3mc", "property": "surface energy and band edges", "of": {"face": "(0 0 0 1)", "terminations": ["half a plane of Rb, with 3 Rb at 1.47 Å and Se at 1.75 Å beneath it as cut", "half a plane of Rb, with Hg at 1.00 Å beneath it as cut"]}, "method": {"name": "r²SCAN+rVV10 on a slab", "program": "dft"}, "notes": ["The cut leaves half of one plane on each side, and a face that ends in a whole plane can have very different values.", "The cut breaks 12.0 Rb–Se (3.38 to 3.96 Å) and 1.0 Hg–Se (2.75 Å) bonds per nm², for the two new faces together.", "The slab's two sides differ, so its energy and stress are their means, and any pair of numbers is in the order of the terminations.", "The slab is bare and stoichiometric. A learned potential (PET-OMat) chose its cut.", "The values leave out spin–orbit coupling.", "The remaining notes are on the crystal's structure and ground state.", "The gap in r²SCAN+rVV10 is typically 20 to 30% too narrow, by our tests."], "caution": "Some of these results are doubtful; see the notes after them.", "structure": {"cell": {"a": 10.73, "c": 8.102}, "sites": [["Rb", "6c", 0.1494, 0.8506, 0], ["Rb", "6c", 0.4756, 0.5244, 0.3185], ["Hg", "2b", "1/3", "2/3", 0.6949], ["Se", "2b", "1/3", "2/3", 0.0345], ["Se", "6c", 0.1931, 0.8069, 0.595]], "relaxed_in": "r²SCAN+rVV10", "starting_structure": "a calculated one from the Materials Project", "slab": {"atoms": 132, "thickness_A": 24.3, "surface_cell": {"a": 10.73, "b": 18.58, "gamma": 90.0}}}, "values": {"mean_surface_energy_J_per_m2": null, "ionisation_energy_eV": null, "electron_affinity_eV": null}, "ground_state": {"method": "r²SCAN+rVV10", "program": "dft", "energy_above_hull_meV_per_atom": 0, "magnetic_order": "none"}, "notes_on_the_results": {"notes": ["As cut, the slab has an electric field inside, from a polar cut or from charge that passes between its sides, and it wasn't relaxed. Another termination of this face needn't have one. Such a field tilts a slab's levels, and makes its energy depend on its thickness. So its figures are unreliable, and none is given as a value."], "on_the_method": {"known_error": "None applies, since it gives no value."}}, "run_times": {"this_property": ["The learned potential PET-OMat, first guess at the structure, which DFT may not use (22 atoms): 9 s on 4 vCPUs (Intel Xeon).", "The learned potential PET-OMat, screening and relaxations of candidate slabs, 4 runs (at most 128 atoms): from 77 s (1 face) to 5.5 min (12 faces) on 16 vCPUs (Intel Xeon), summing to 10 min.", "r²SCAN+rVV10 relaxation in a fixed cell, 8 runs (cell with vacuum): from 24 s (44 atoms, 2 k-points, 4 steps) to 5.8 min (132 atoms, 4 k-points, 7 steps) on 16 vCPUs, summing to 13 min.", "r²SCAN+rVV10 single point, 22 runs: from 16 s (44 atoms, 4 k-points, cell with vacuum) to 7.8 min (132 atoms, 15 k-points, cell with vacuum) on 16 vCPUs, summing to 36 min.", "r²SCAN+rVV10 single point, 3 runs (22 atoms): from 42 s (16 k-points) to 70 s (30 k-points) on 4 vCPUs (Intel Xeon), summing to 2.7 min.", "r²SCAN+rVV10 single point with band energies, 4 runs (6 k-points, cell with vacuum): from 1.8 min (66 atoms, bands at 10 k-points) to 7.1 min (132 atoms, bands at 10 k-points) on 16 vCPUs (AMD EPYC), summing to 13 min.", "r²SCAN+rVV10 single point with band energies, 2 runs (22 atoms, bands at 1 k-point): 24 s (12 k-points) and 39 s (3×3×3 k-mesh) on 4 vCPUs (Intel Xeon).", "HSE06 single point (22 atoms, 3×3×3 k-mesh): 37 s on 32 vCPUs (Intel Xeon).", "HSE06 single point, 4 runs (cell with vacuum): from 79 s (44 atoms, 2 k-points) to 8.8 min (88 atoms, 2 k-points) on 16 vCPUs, summing to 15 min.", "Together these used 24 vCPU-hours.", "These runs were for 6 cuts of its faces together."]}}